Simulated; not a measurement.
{"formula": "Zr6MnS2", "space_group": "P-62m", "property": "relaxed structure and formation energy", "method": {"name": "r²SCAN", "program": "dft", "known_error": "On magnetic metals in our tests, it missed measured formation enthalpies by 0.08 eV per atom and volumes by 2% on average. Its competing phases and elements may have used any of our builds. Put on one zero, their energies agreed within 0.13 meV per atom in nine of ten, but about one magnetic run in fifty ended in another state."}, "notes": ["A learned potential took the relaxation's first steps, and DFT finished it. No distortion of lower symmetry was looked for, except any that an order of spins or orbitals brings, so the crystal may be unstable against one.", "The hull is built from a list of measured and predicted phases of these elements, in the same method. Most of those were relaxed by a learned potential and then loosely by DFT, which in a few left the potential's cell as it was.", "In our tests the cohesive energies of 22 transition metals missed by 0.4 eV per atom on average, and a compound carries its elements' errors in proportion.", "The states at the Fermi level are averaged over about 0.1 eV.", "A label such as Zr1 counts that element's sites, in the structure's order.", "Our list of phases has no other structure of this formula, so none was compared.", "r²SCAN can give a metal moments that are too large, or that the real one lacks, and can choose the wrong order."], "structure": {"cell": {"a": 7.317, "c": 3.625}, "sites": [["Zr", "3f", 0.4208, 0, 0], ["Zr", "3g", 0.7475, 0, 0.5], ["Mn", "1a", 0, 0, 0], ["S", "2d", "1/3", "2/3", 0.5]], "relaxed_in": "r²SCAN", "before_relaxation": {"source": "a calculated one from the Alexandria database", "space_group": "P-62m", "cell": {"a": 7.393, "c": 3.534}, "sites": [["Zr", "3f", 0.4181, 0, 0], ["Zr", "3g", 0.7478, 0, 0.5], ["Mn", "1a", 0, 0, 0], ["S", "2d", "1/3", "2/3", 0.5]]}}, "values": {"formation_energy_eV_per_atom": -0.746, "energy_above_hull_meV_per_atom": 117, "cohesive_energy_eV_per_atom": 5.56, "band_gap_eV": 0.0, "states_at_fermi_level_per_eV_per_atom": 0.7, "unenhanced_sommerfeld_coefficient_mJ_per_K2_per_mol_of_atoms": 1.64, "density_g_per_cm3": 6.58, "volume_Å3_per_atom": 18.67, "magnetic_order": "antiferromagnetic", "kind_of_order_is_decided_in_this_method": true, "net_moment_μB_per_formula_unit": 0.0, "dimensions_of_bonding": 3, "is_polar": false, "nearest_neighbours_Å": {"Zr–Mn": 2.59, "Zr–S": 2.78}, "neighbours": {"Zr1": "4 S at 2.84 Å, 12 Zr at 3.00 to 3.79 Å and 1 Mn at 3.08 Å", "Zr2": "2 Mn at 2.59 Å, 2 S at 2.78 Å and 10 Zr at 3.00 to 3.63 Å", "Mn": "9 Zr (6 at 2.59 and 3 at 3.08 Å)", "S": "9 Zr (3 at 2.78 and 6 at 2.84 Å)"}, "shortest_distances_of_other_pairs_Å": {"Mn–Mn": 3.63}, "lowest_mixture_of_other_formulas": [{"formula": "Zr2S", "space_group": "Pnnm", "share_of_atoms": 0.467, "formation_energy_eV_per_atom": -1.25, "structure_is_from": "the Materials Project"}, {"formula": "Zr9S2", "space_group": "I4_1/amd", "share_of_atoms": 0.367, "formation_energy_eV_per_atom": -0.687, "structure_is_from": "the Materials Project"}, {"formula": "ZrMn2", "space_group": "P6_3/mmc", "share_of_atoms": 0.167, "formation_energy_eV_per_atom": -0.171, "structure_is_from": "the Materials Project"}], "energy_above_that_mixture_meV_per_atom": 117}, "notes_on_the_results": {"notes": ["Through its 4 S, Zr1 shares edges with 8 Zr, and corners with 16 Zr (Zr–S–Zr 70 to 140°). Through its 2 S, Zr2 shares edges with 2 Zr, and corners with 12 Zr (Zr–S–Zr 70 to 140°). That count leaves out Mn.", "The formation energy is relative to ω-Zr (lower in r²SCAN than its usual form), antiferromagnetic δ-Mn (lower in r²SCAN than its usual form) and orthorhombic S₈.", "The relaxed crystal is itself among the listed phases, one built by analogy with a form of Zr₆MnTe₂."]}, "run_times": {"relaxation_and_ground_state": ["The learned potential PET-OMat, first guess at the structure, which DFT may not use (9 atoms): 11 s on 4 vCPUs (AMD EPYC).", "r²SCAN single point, 13 runs: from 13 s (9 atoms, 250 k-points, light settings) to 1.8 min (9 atoms, 672 k-points, spin-polarised) on 4 vCPUs (Intel Xeon), summing to 11 min.", "r²SCAN single point, 9 runs (spin-polarised): from 14 s (18 atoms, 180 k-points, light settings) to 2.8 min (36 atoms, 144 k-points, light settings) on 16 vCPUs, summing to 6.8 min.", "r²SCAN relaxation, 3 runs (spin-polarised): from 13 s (9 atoms, 275 k-points, 7 steps) to 22 s (18 atoms, 150 k-points, 5 steps) on 16 vCPUs (AMD EPYC), summing to 53 s.", "r²SCAN single point with band energies (18 atoms, 336 k-points, bands at 147 k-points, spin-polarised): 97 s on 16 vCPUs (Intel Xeon).", "Together these used 3.2 vCPU-hours."]}}